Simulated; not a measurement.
{"formula": "CaY15O24", "space_group": "C2", "property": "magnetic moments under pressure", "method": {"name": "r²SCAN, from cells of slightly less and more volume with the shape and atoms relaxed, at 0 K", "program": "dft", "known_error": "In our tests of r²SCAN on three strongly magnetic metals, the net moment's fall with pressure was within 12% of the measured one in two of them, but three times too small in YFe₂, and in 29 crystals whose d ln m/d ln V was 1 or more, another meta-GGA found no magnetic order in half, and typically differed by a factor of two in the rest."}, "notes": ["The remaining notes are on the crystal's structure and ground state.", "Without a U, r²SCAN can turn an insulating oxide or halide with moments into a metal.", "r²SCAN can give a metal moments that are too large, or that the real one lacks, and can choose the wrong order."], "caution": "The crystal's structure or ground state is in some doubt; see the notes after the results.", "structure": {"cell": {"a": 15.032, "b": 10.62, "c": 10.628, "beta": 135.02}, "sites": [["Ca", "2a", 0, 0.0014, 0], ["Y", "2a", 0, 0.4991, 0], ["Y", "2b", 0, 0.0642, 0.5], ["Y", "2b", 0, 0.5643, 0.5], ["Y", "4c", -0.0002, 0.7824, 0.2485], ["Y", "4c", 0.0007, 0.2814, 0.2502], ["Y", "4c", 0.2173, 0.0322, 0.4665], ["Y", "4c", 0.2175, 0.531, 0.9674], ["Y", "4c", 0.249, 0.7827, 0.2156], ["Y", "4c", 0.2503, 0.2816, 0.2827], ["O", "4c", 0.0975, 0.4116, 0.7068], ["O", "4c", 0.0983, 0.6511, 0.9894], ["O", "4c", 0.098, 0.9118, 0.489], ["O", "4c", 0.1023, 0.155, 0.2151], ["O", "4c", 0.1291, 0.6404, 0.4777], ["O", "4c", 0.1298, 0.141, 0.7816], ["O", "4c", 0.1299, 0.4236, 0.2813], ["O", "4c", 0.1337, 0.918, 0.9766], ["O", "4c", 0.14, 0.1829, 0.5215], ["O", "4c", 0.14, 0.3796, 0.0203], ["O", "4c", 0.1407, 0.6827, 0.7605], ["O", "4c", 0.1458, 0.8769, 0.2693]], "relaxed_in": "r²SCAN", "starting_structure": "a guess, made by putting other elements into another crystal's structure, and relaxing or resizing it with learned potentials"}, "values": {"log_moment_slope_with_log_volume": null, "hydrostatic_bulk_modulus_GPa": 143}, "ground_state": {"method": "r²SCAN", "program": "dft", "energy_above_hull_meV_per_atom": 31, "magnetic_order": "ferromagnetic", "kind_of_order_is_decided_in_this_method": false}, "notes_on_the_results": {"notes": ["With 2% less and more volume (steps of 0.02 in ln V), and the shape and atoms relaxed, in the same magnetic order, the pressure changes by +2.99 and −2.74 GPa, which is a bulk modulus of 143 GPa. Each 1% of volume changes a by 0.33%, b by 0.33% and c by 0.34%, and the angles too.", "The moments are too weak for a slope, at 0.030 μB per atom. From the squeezed cell to the stretched one, the integral of the spin density's size is 0.030, 0.030 and 0.030 μB per atom.", "The remaining notes are on the crystal's structure and ground state.", "The magnetic order is undecided, since no order with opposed spins was tried.", "The ground state's Fermi level lies less than 0.1 eV below a gap of about 4.6 eV, with 1 hole between them for every 40 atoms. A functional without exact exchange, or a high symmetry, can spread out a carrier that the real crystal traps."]}, "run_times": {"this_property": ["r²SCAN relaxation in a fixed cell, 7 runs (40 atoms, 180 k-points, spin-polarised): from 5.0 min (3 steps) to 7.8 min (4 steps) on 16 vCPUs (AMD EPYC), summing to 44 min."]}}